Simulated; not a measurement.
{"formula": "Ca2CrO4", "space_group": "Pna2_1", "property": "relaxed structure and formation energy", "method": {"name": "r²SCAN+U (U = 1 eV on Cr)", "program": "dft", "known_error": "On oxides and halides with a U in our tests, it missed measured formation enthalpies by 0.03 eV per atom and volumes by 1% on average. Its competing phases and elements may have used any of our builds. Put on one zero, their energies agreed within 0.13 meV per atom in nine of ten, but about one magnetic run in fifty ended in another state."}, "notes": ["A learned potential took the relaxation's first steps, and DFT finished it. No distortion of lower symmetry was looked for, except any that an order of spins or orbitals brings, so the crystal may be unstable against one.", "The hull is built from a list of measured and predicted phases of these elements, in the same method. Most of those were relaxed by a learned potential and then loosely by DFT, which in a few left the potential's cell as it was.", "The energies of the metals with a U, and of O₂, F₂ and Cl₂, each have a shift that is fitted to measured formation enthalpies.", "A label such as Ca1 counts that element's sites, in the structure's order.", "The formation energy is relative to fcc Ca, Cr's fitted energy and O₂'s fitted energy.", "In our tests on oxides, the gap in r²SCAN with a U missed measured ones by 0.5 eV on average, and was about as often too wide as too narrow.", "r²SCAN+U can choose the wrong magnetic order, or give one to a crystal that really has none."], "caution": "Some of these results are doubtful; see the notes after them.", "structure": {"cell": {"a": 13.413, "b": 5.565, "c": 9.572}, "sites": [["Ca", "4a", 0.0481, 0.2228, 0], ["Ca", "4a", 0.1201, 0.1827, 0.3551], ["Ca", "4a", 0.1288, 0.7267, 0.7774], ["Ca", "4a", 0.2031, 0.6769, 0.1274], ["Cr", "4a", 0.0294, 0.2772, 0.6449], ["Cr", "4a", 0.2264, 0.6758, 0.4899], ["O", "4a", 0.0169, 0.0613, 0.7749], ["O", "4a", 0.0272, 0.457, 0.2128], ["O", "4a", 0.0474, 0.7832, 1.0001], ["O", "4a", 0.1217, 0.8568, 0.5307], ["O", "4a", 0.1474, 0.3736, 0.5796], ["O", "4a", 0.1911, 0.115, 0.1317], ["O", "4a", 0.1988, 0.4394, 0.9256], ["O", "4a", 0.2409, 0.4922, 0.3386]], "relaxed_in": "r²SCAN+U (U = 1 eV on Cr)", "before_relaxation": {"source": "a calculated one from the Materials Project", "space_group": "Pna2_1", "cell": {"a": 13.594, "b": 5.644, "c": 9.663}, "sites": [["Ca", "4a", 0.0489, 0.2199, 0], ["Ca", "4a", 0.1207, 0.1854, 0.3543], ["Ca", "4a", 0.1283, 0.7267, 0.7766], ["Ca", "4a", 0.2023, 0.6813, 0.127], ["Cr", "4a", 0.0297, 0.2764, 0.6446], ["Cr", "4a", 0.2264, 0.6766, 0.4882], ["O", "4a", 0.017, 0.0578, 0.7745], ["O", "4a", 0.0269, 0.4565, 0.2127], ["O", "4a", 0.0483, 0.7857, 0.9995], ["O", "4a", 0.1197, 0.8529, 0.5269], ["O", "4a", 0.1481, 0.37, 0.5774], ["O", "4a", 0.1913, 0.1137, 0.1324], ["O", "4a", 0.1983, 0.4424, 0.927], ["O", "4a", 0.242, 0.4931, 0.3356]]}}, "values": {"formation_energy_eV_per_atom": -2.831, "energy_above_hull_meV_per_atom": 28, "band_gap_eV": 1.82, "gap_is_direct": false, "least_direct_gap_eV": 2.08, "density_g_per_cm3": 3.65, "volume_Å3_per_atom": 12.76, "magnetic_order": "ferrimagnetic", "kind_of_order_is_decided_in_this_method": false, "net_moment_μB_per_formula_unit": 0.0, "dimensions_of_bonding": 3, "is_polar": true, "nearest_neighbours_Å": {"Cr–O": 1.74, "Ca–O": 2.32}, "neighbours": {"Ca1": "8 O (6 at 2.34 to 2.46 and 2 at 3.12 to 3.19 Å) and 1 Cr at 3.04 Å [2 more O at 3.43 to 3.47 Å]", "Ca2 and Ca3": "8 O at 2.33 to 2.86 Å", "Ca4": "6 O at 2.32 to 2.78 Å [2 more O at 3.09 to 3.13 Å]", "Cr1": "4 O at 1.74 to 1.79 Å [CrO₄ tetrahedron, angles 101 to 123°]", "Cr2": "5 O (4 at 1.77 to 1.88 and 1 at 2.17 Å) [CrO₅ trigonal bipyramid]", "O1, O4 and O8": "1 Cr at 1.74 to 1.78 Å and 3 Ca at 2.32 to 2.47 Å", "O2, O6 and O7": "1 Cr at 1.78 to 1.88 Å and 4 Ca (3 at 2.33 to 2.46 and 1 at 2.78 to 2.86 Å)", "O3": "1 Cr at 1.76 Å and 5 Ca (4 at 2.42 to 2.65 and 1 at 3.12 Å)", "O5": "2 Cr at 1.78 and 2.17 Å and 3 Ca (1 at 2.33, 1 at 2.42 and 1 at 2.74 Å)"}, "shortest_distances_of_other_pairs_Å": {"Ca–Ca": 3.46, "Cr–Cr": 3.75}, "lowest_mixture_of_other_formulas": [{"formula": "CaO", "space_group": "Fm-3m", "share_of_atoms": 0.381, "formation_energy_eV_per_atom": -3.293, "structure_is_from": "the Materials Project"}, {"formula": "CaCr2O4", "space_group": "Pnma", "share_of_atoms": 0.333, "formation_energy_eV_per_atom": -2.708, "structure_is_from": "the Materials Project"}, {"formula": "CaCrO4", "space_group": "I4_1/amd", "share_of_atoms": 0.286, "formation_energy_eV_per_atom": -2.456, "structure_is_from": "the Materials Project"}], "energy_above_that_mixture_meV_per_atom": 28}, "notes_on_the_results": {"notes": ["Through its 6 to 8 O, each Ca shares faces with 1 to 4 Ca and 0 to 1 Cr, edges with 2 to 5 Ca and 1 to 3 Cr, and corners with 4 to 7 Ca and 2 to 4 Cr. Through its 4 O, Cr1 shares edges with 5 Ca, and corners with 6 Ca and 1 Cr (Cr–O–Cr 144°). Through its 5 O, Cr2 shares a face with 1 Ca, edges with 4 Ca, and corners with 6 Ca and 1 Cr (Cr–O–Cr 144°).", "Another structure of this formula, one built by analogy with a form of Ca₂MnO₄, in space group I4_1/acd, lies 10 meV per atom above the crystal.", "The magnetic order is undecided, since the lowest states are too close to rank with confidence.", "Occupations of the d shells' natural orbitals, out of 1 for each spin, with U = 1 eV on Cr: Cr1, majority 0.98, 0.97, 0.38, 0.37, 0.35 and minority 0.31, 0.30 × 2, 0.20, 0.19; Cr2, majority 0.98 × 2, 0.40, 0.39, 0.34 and minority 0.31, 0.30 × 2, 0.17, 0.16.", "The electrons with a U may settle in several states, and this is the lowest that a search found in this cell.", "The band gap runs from the top of the valence bands at the zone-boundary point k = (0, 0.5, 0.5) in the spin of the positive moments to the bottom of the conduction bands at the zone-boundary point k = (0, 0.5, 0.5) in the other. The least direct gap within one spin lies at the zone-boundary point k = (0, 0.5, 0.5). Here k is in the reciprocal axes of the conventional cell."]}, "run_times": {"relaxation_and_ground_state": ["The learned potential PET-OMat, first guess at the structure, which DFT may not use (56 atoms): 10 s on 4 vCPUs (Intel Xeon).", "r²SCAN+U single point, 4 runs (56 atoms, spin-polarised): from 63 s (8 k-points, light settings) to 4.5 min (16 k-points) on 4 vCPUs, summing to 9.0 min.", "r²SCAN+U single point, 2 runs (56 atoms, 60 k-points, spin-polarised): 83 s to 11 min each on 16 vCPUs.", "r²SCAN+U search for the lowest filling of the orbitals, 2 runs (56 atoms, 4 k-points, spin-polarised, light settings): 86 s to 2.9 min each on 4 vCPUs (Intel Xeon).", "r²SCAN+U relaxation (56 atoms, 16 k-points, spin-polarised, 5 steps): 79 s on 16 vCPUs (Intel Xeon).", "r²SCAN+U single point (56 atoms, 16 k-points, light settings): 32 s on 4 vCPUs (AMD EPYC).", "r²SCAN+U single point, 46 runs (spin-polarised): from 18 s (56 atoms, 16 k-points, light settings) to 1.9 min (56 atoms, 60 k-points) on 16 vCPUs, summing to 38 min.", "r²SCAN+U single point with band energies (56 atoms, 60 k-points, bands at 47 k-points, spin-polarised): 2.1 min on 16 vCPUs (AMD EPYC).", "r²SCAN+U single point with band energies (56 atoms, 60 k-points, bands at 20 k-points, spin-polarised): 7 s on one H100 GPU.", "Together these used 15 vCPU-hours and 7 s of an H100."]}}